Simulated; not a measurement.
{"formula": "YPd2Bi", "space_group": "Fm-3m", "property": "orbital make-up of the electronic states", "method": {"name": "r²SCAN, with Löwdin's projections of the states", "program": "our DFT code", "known_error": "In our tests on 61 crystals, our DFT code and VASP agreed within 0.05 eV on a centre and 1 point on a share nine times in ten, but another choice of orbitals often changes a share by 10 to 60% of itself, and typically moves a centre by 0.1 eV, or by 0.3 for an early metal's d and 0.7 for a metal's p."}, "notes": ["Our DFT code projects the states on free atoms' orbitals, made orthogonal by Löwdin's method, and our own script averages over energy, so counts and shares are approximate.", "A shell's centre is the mean energy of the middle 80% of its filled states, over all its element's atoms, and its marks are the means around their 10% and 90% points. Its count includes its share of the bonds, so a formally empty shell has one too.", "Energies are from the Fermi level, and states are counted down to −12 eV, or −17 for Y 4d, Bi 6s and Bi 6p. A shell may have gaps between its marks, so its centre is a mean and needn't be a level. Weight in a distant band can pull a mark far out, and the centre too.", "Densities of states are of both spins, and are converged to about 5%, except beside narrow peaks and in dips. Those at the Fermi level are averaged over about 0.1 eV, so beside a steep edge they take in its tail.", "The rest of the states lies in shells that aren't named, such as most elements' outer s, or in no orbital, as between the atoms. Most metals' empty p shells aren't projected on, so their neighbours' counts and shares take in part of that weight.", "The d shell of Y is wide enough to take in part of the neighbours' states, so its weight in the filled states and at the Fermi level can be too high.", "These states are calculated without spin–orbit coupling, which would split Bi 6p."], "values": {"filled_shells": {"Y 4d": {"electrons_per_atom": 2.0, "centre_eV": -2.97, "lower_mark_eV": -6.8, "upper_mark_eV": -0.5}, "Pd 4d": {"electrons_per_atom": 9.4, "centre_eV": -3.13, "lower_mark_eV": -4.4, "upper_mark_eV": -1.8}, "Bi 6s": {"electrons_per_atom": 1.7, "centre_eV": -11.5, "lower_mark_eV": -12.0, "upper_mark_eV": -5.4}, "Bi 6p": {"electrons_per_atom": 3.5, "centre_eV": -3.62, "lower_mark_eV": -5.5, "upper_mark_eV": -0.8}}, "states_at_the_fermi_level_per_eV_per_atom": 0.27, "mean_states_per_eV_per_atom_in_ranges_from_the_fermi_level": {"−1.5 to 0 eV": 0.64, "−0.3 to 0 eV": 0.26, "0 to 0.3 eV": 0.26, "0 to 1.5 eV": 0.39}, "shares_at_the_fermi_level_percent": {"Y 4d": 40, "Pd 4d": 25, "Bi 6p": 15, "Bi 6s": 3, "the rest": 17}, "states_at_the_fermi_level_per_eV_per_atom_of_its_element": {"Y 4d": 0.43, "Pd 4d": 0.13, "Bi 6s": 0.028, "Bi 6p": 0.17}}, "structure": {"cell": {"a": 6.893}, "sites": [["Y", "4a", 0, 0, 0], ["Pd", "8c", 0.25, 0.25, 0.25], ["Bi", "4b", 0.5, 0.5, 0.5]], "relaxed_in": "r²SCAN", "starting_structure": "a calculated one from the Materials Project"}, "ground_state": {"method": "r²SCAN", "program": "our DFT code", "energy_above_hull_meV_per_atom": 107, "magnetic_order": "none"}, "notes_on_the_results": {"notes": ["Within 1.5 eV of the Fermi level the density of states, per eV and atom and averaged over about 0.1 eV, is highest (1.41) at −1.40 eV. It stays above half of that from −1.53 to −1.12 eV. Within 1.5 eV of the Fermi level it is lowest (0.25) at +0.05 eV."]}, "run_times": {"this_property": ["Our DFT code, r²SCAN single point with density of states (4 atoms, 9×9×9 k-mesh, 17×17×17 k-mesh for the density of states): 10 s on 4 vCPUs (AMD EPYC)."]}}